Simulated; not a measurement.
{"formula": "Ba8PdPt2Au", "space_group": "P2/m", "property": "orbital make-up of the electronic states", "method": {"name": "r²SCAN, with Löwdin's projections of the states", "program": "our DFT code", "known_error": "In our tests on 61 crystals, our DFT code and VASP agreed within 0.05 eV on a centre and 1 point on a share nine times in ten, but another choice of orbitals often changes a share by 10 to 60% of itself, and typically moves a centre by 0.1 eV, or by 0.3 for an early metal's d and 0.7 for a metal's p."}, "notes": ["Our DFT code projects the states on free atoms' orbitals, made orthogonal by Löwdin's method, and our own script averages over energy, so counts and shares are approximate.", "A shell's centre is the mean energy of the middle 80% of its filled states, over all its element's atoms, and its marks are the means around their 10% and 90% points. Its count includes its share of the bonds, so a formally empty shell has one too.", "Energies are from the Fermi level, and states are counted down to −12 eV, or −17 for Ba 5p. A shell may have gaps between its marks, so its centre is a mean and needn't be a level. Weight in a distant band can pull a mark far out, and the centre too.", "Densities of states are of both spins, and are converged to about 5%, except beside narrow peaks and in dips. Those at the Fermi level are averaged over about 0.1 eV, so beside a steep edge they take in its tail.", "The rest of the states lies in shells that aren't named, such as most elements' outer s, or in no orbital, as between the atoms. Most metals' empty p shells aren't projected on, so their neighbours' counts and shares take in part of that weight.", "The empty d shell of Ba is projected on for the shares, and not for the counts.", "The d shell of Ba is wide enough to take in part of the neighbours' states, so its weight at the Fermi level can be too high.", "These states are calculated without spin–orbit coupling, which would split Au 5d, Ba 5p and Pt 5d."], "structure": {"cell": {"a": 7.567, "b": 9.412, "c": 7.637, "beta": 90.47}, "sites": [["Ba", "2m", 0.2908, 0, 0.6891], ["Ba", "2n", 0.2978, 0.5, 0.6816], ["Ba", "4o", 0.2163, 0.2438, 0.1954], ["Pd", "1a", 0, 0, 0], ["Pt", "2l", 0.5, 0.2482, 0.5], ["Au", "1b", 0, 0.5, 0]], "relaxed_in": "r²SCAN", "starting_structure": "a calculated one from the Alexandria database"}, "values": {"filled_shells": {"Ba 5p": {"electrons_per_atom": 6.0, "centre_eV": -14.35, "lower_mark_eV": -14.6, "upper_mark_eV": -14.2}, "Pd 4d": {"electrons_per_atom": 9.7, "centre_eV": -2.85, "lower_mark_eV": -3.1, "upper_mark_eV": -2.7}, "Pt 5d": {"electrons_per_atom": 9.5, "centre_eV": -3.01, "lower_mark_eV": -3.2, "upper_mark_eV": -2.8}, "Au 5d": {"electrons_per_atom": 9.8, "centre_eV": -4.88, "lower_mark_eV": -4.9, "upper_mark_eV": -4.8}}, "states_at_the_fermi_level_per_eV_per_atom": 0.44, "mean_states_per_eV_per_atom_in_ranges_from_the_fermi_level": {"−1.5 to 0 eV": 0.5, "−0.3 to 0 eV": 0.35, "0 to 0.3 eV": 0.59, "0 to 1.5 eV": 1.34}, "shares_at_the_fermi_level_percent": {"Ba 5d": 67, "Pt 5d": 2, "Pd 4d": 1, "the rest": 31}, "states_at_the_fermi_level_per_eV_per_atom_of_its_element": {"Ba 5d": 0.45, "Pd 4d": 0.036, "Pt 5d": 0.045, "Au 5d": 0.014}}, "ground_state": {"method": "r²SCAN", "program": "our DFT code", "energy_above_hull_meV_per_atom": 0, "magnetic_order": "none"}, "notes_on_the_results": {"notes": ["Within 1.5 eV of the Fermi level the density of states, per eV and atom and averaged over about 0.1 eV, is highest (2.21) at +0.95 eV. Unaveraged, it is under 0.002, as in a gap or a very light band, from about −1.74 to −1.19 eV."]}, "run_times": {"this_property": ["Our DFT code, r²SCAN single point with density of states, 2 runs (12 atoms, 100 k-points, 567-point k-mesh for the density of states): 67 to 69 s each on 16 vCPUs (AMD EPYC).", "Of these, the runs added for the analysis of the shells (methods run: r²SCAN) used 18 vCPU-minutes.", "Of these, the runs added for the analysis of the Fermi level (methods run: r²SCAN) used 18 vCPU-minutes.", "A calculation may also rest on runs that weren't added for it."]}}